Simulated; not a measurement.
{"formula": "Ag2AuIn", "space_group": "I4/mmm", "property": "optical response and colour of a metal", "method": {"name": "r²SCAN", "program": "dft", "known_error": "In our tests on 21 metals, its reflectance near 633 nm missed the measured one by 4 percentage points in the median, but by 19 to 28 in copper, TiN and AuAl₂, and in an earlier test by 38 in VN."}, "notes": ["The spectrum is that of independent particles, without local fields or spin–orbit coupling. The free electrons' damping isn't calculated, but taken as 0.1 eV. The transitions between bands are smeared by 0.1 eV, and their lifetimes, which would smooth peaks and dips, are left out.", "A reflectance is a flat surface's at normal incidence, and the colour is that of its mirror reflection in daylight. They and ε are means over polarisations. The film is free-standing and has that mean ε, and the sunlight is AM1.5G. The sphere is far smaller than the wavelength, and a value for a range is a mean over photon energy. The dip is the lowest clear local minimum from 390 to 750 nm, and its place is only rough.", "r²SCAN puts the filled d bands of Ag and Au too high, so any transitions from them begin too low, in a true metal by some tenths of an eV.", "The lowest plasmon is taken as the first energy at which ε₁ rises through zero with an ε₂ under 2, or under 5 if that zero is sharp."], "values": {"unscreened_plasma_energy_of_free_electrons_eV": 8.31, "least_unscreened_plasma_energy_over_polarisations_eV": 7.39, "polarisation_of_plasmon_and_onset": "across c", "lowest_plasmon_eV": null, "interband_onset_eV": null, "reflectance_percent": {"450 nm": 82, "550 nm": 83, "633 nm": 80, "650 nm": 79}, "permittivity_at_633_nm": {"ε1": -22, "ε2": 16}, "dip_in_reflectance": {"wavelength_nm": 670, "reflectance_percent": 79}, "interband_ε2": {"0.5 eV": 24, "0.75 eV": 58, "1 eV": 24, "1.25 eV": 17, "1.5 eV": 20, "2 eV": 15, "3 eV": 3.0, "5 eV": 3.9}, "plasmonic_quality_−ε1/ε2_at_633_nm": 1.4, "colour_CIELAB": {"L*": 93, "a*": -2, "b*": 0, "C*": 2}, "sunlight_absorbed_by_an_opaque_piece_percent": 17, "daylight_through_a_10_nm_film_percent": 26, "width_of_hyperbolic_range_eV": 0.0, "absorption_of_a_small_sphere_in_water_um2_per_um3": {"400 to 700 nm": 14, "700 to 1350 nm": 2.4}, "mean_interband_ε2_from_800_to_2500_nm": 29}, "structure": {"cell": {"a": 4.088, "c": 8.792}, "sites": [["Ag", "4d", 0, 0.5, 0.25], ["Au", "2a", 0, 0, 0], ["In", "2b", 0, 0, 0.5]], "relaxed_in": "r²SCAN", "starting_structure": "a calculated one from the Alexandria database"}, "ground_state": {"method": "r²SCAN", "program": "dft", "energy_above_hull_meV_per_atom": 27, "magnetic_order": "none"}, "notes_on_the_results": {"notes": ["The free electrons' plasma energy is 8.31 eV (8.7 across c and 7.4 along c). The plasmon is given for light polarised across c, where the crystal conducts best. That polarisation's ε₁ first rises through zero at 7.68 eV, but with an ε₂ of 2.6 that is too damped to count as a plasmon. With such a loss a zero counts only if its width is under a fifth of its energy, and this one's width is more than that energy. That polarisation has no plasmon up to 22 eV.", "Up to 8 eV, the mean ε₂ of the transitions between bands has local peaks of 58 at 0.8 eV and 4.6 at 4.1 eV. For light polarised across c, the ε₂ of the transitions between bands is already over 1 at 0.3 eV, the lowest energy that is looked at, so no onset is given.", "At 633 nm, depending on the polarisation, it reflects 81% across c and 77% along c, a contrast of 4 points.", "The absorption of a small sphere of it in water has no strong, clear peak between 0.5 and 5 eV, but rises to 110 μm² per μm³ by 5 eV. The sphere's plasmon needs ε₁ near −3.5 and a small ε₂.", "From 7.29 eV to 7.68 eV, ε₁ is negative for one polarisation and positive for another. But to count as hyperbolic it has to be larger in size than ε₂ in both, and no such range is 0.05 eV wide. Within that stretch it comes nearest at 7.41 eV, where ε is −0.10 + 2.7i across c and 0.10 + 2.6i along c.", "The remaining notes are on the crystal's structure and ground state.", "The crystal's relaxation began in space group Immm with 4 atoms in the primitive cell, and ended within 0.03 Å of the higher symmetry of space group I4/mmm."]}, "run_times": {"this_property": ["r²SCAN single point with independent-particle optics (4 atoms, 864 k-points, 59 bands, k·p interpolation between the k-points): 42 s on 4 vCPUs (AMD EPYC)."]}}